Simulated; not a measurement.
{"formula": "RhSi", "space_group": "Pnma", "property": "Bader charges", "method": {"name": "r²SCAN, with Bader's analysis of the density", "program": "our DFT code", "known_error": "In our tests on over 100 crystals, our DFT code's and VASP's mean charges of an element differed by 0.01 e in the median, and by about 0.3 e at most, in perchlorates, where our DFT code's match a calculation with all the electrons."}, "notes": ["A Bader charge is not an oxidation state: in a salt it's usually smaller, and in an alloy it also counts how the atoms share the space.", "Our own script averages the atoms' charges, and gives any maximum of the density on a bond between two like atoms of a non-metal or metalloid to those atoms.", "Electrons between the atoms, as in an electride, count as an atom's unless the density has a maximum there."], "caution": "The crystal's structure or ground state is in some doubt; see the notes after the results.", "structure": {"cell": {"a": 5.545, "b": 3.089, "c": 6.379}, "sites": [["Rh", "4c", 0.0021, 0.25, 0.2026], ["Si", "4c", 0.1838, 0.25, 0.5568]], "relaxed_in": "r²SCAN", "starting_structure": "a calculated one from the Materials Project"}, "values": {"mean_charges_e": {"Rh": -0.8, "Si": 0.8}, "mean_basin_volumes_Å3": {"Rh": 16.5, "Si": 10.8}}, "ground_state": {"method": "r²SCAN", "program": "our DFT code", "energy_above_hull_meV_per_atom": 0, "magnetic_order": "none"}, "notes_on_the_results": {"notes": ["The remaining notes are on the crystal's structure and ground state.", "Only estimates put some other structures of this formula higher, so one may still be lower. They rest partly on a stored DFT result in VASP's r²SCAN, shifted by a fit to the scale of our DFT code's r²SCAN, and partly on a structure that a learned potential relaxed, and DFT didn't."]}, "run_times": {"this_property": ["Our DFT code, r²SCAN single point with Bader charges (8 atoms, 840 k-points): 25 s on 4 vCPUs (AMD EPYC)."]}}